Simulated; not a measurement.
{"formula": "Cs2Th2Se5", "space_group": "Cmce", "property": "electric field gradients and quadrupole couplings", "method": {"name": "r²SCAN+rVV10", "program": "dft", "known_error": "In our tests on 74 crystals, 83 quadrupole couplings of various elements lay typically 10% from the measured ones, and within 25% four times in five, though small ones can be far off."}, "notes": ["The gradients are for atoms at rest. Vzz is the tensor's principal value of largest size. A coupling is the size of eQVzz/h, for the isotope's tabulated quadrupole moment Q (Stone, IAEA, INDC(NDS)-0833, 2021). A site's number counts its element's sites in the structure's order.", "Spin–orbit coupling is left out, which can move the gradients at and beside Th. In our tests it moved some heavy elements' by next to nothing, and Bi's in Bi₂Se₃ by over half.", "We haven't compared a gradient at Th with measurement, so the known error doesn't cover it.", "The remaining notes are on the crystal's structure and ground state.", "The gap in r²SCAN+rVV10 is typically 20 to 30% too narrow, by our tests.", "With spin–orbit coupling a gap in r²SCAN+rVV10 is usually too narrow, so it needn't be nearer the real one than the gap without."], "values": {"sites": {"Cs": {"Vzz_1e21_V_per_m2": -9.04, "asymmetry": 0.52, "Vzz_axis": "along a (towards a neighbouring Se)", "isotope": "133Cs", "quadrupole_coupling_size_MHz": 0.749, "highest_NQR_line_MHz": 0.156}, "Th": {"Vzz_1e21_V_per_m2": -7.13, "asymmetry": 0.3, "isotope": "229Th", "quadrupole_coupling_size_MHz": 536, "highest_NQR_line_MHz": 158}, "Se1": {"Vzz_1e21_V_per_m2": -12.2, "asymmetry": 0.0}, "Se2": {"Vzz_1e21_V_per_m2": 7.17, "asymmetry": 0.76}}}, "structure": {"cell": {"a": 17.306, "b": 8.2, "c": 8.206}, "sites": [["Cs", "8d", 0.2078, 0, 0], ["Th", "8f", 0, 0.1636, 0.3363], ["Se", "4a", 0, 0, 0], ["Se", "16g", 0.1065, 0.1437, 0.6436]], "relaxed_in": "r²SCAN+rVV10", "starting_structure": "a calculated one from the Alexandria database"}, "ground_state": {"method": "r²SCAN+rVV10", "program": "dft", "energy_above_hull_meV_per_atom": 0, "magnetic_order": "none"}, "run_times": {"this_property": ["r²SCAN+rVV10 single point with electric field gradients (18 atoms, 90 k-points): 19 s on 16 vCPUs (Intel Xeon)."]}}